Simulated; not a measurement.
{"material": "amorphous Ga₂Mg₂O₅ on GaN", "family": "amorphous insulators on GaN and silicon carbide", "design": {"channel": "GaN", "host": "Mg", "guest": "Ga", "share": 0.5, "nitrogen": 0}, "what": "one periodic stack of amorphous Ga₂Mg₂O₅ and GaN(0001), with two interfaces", "formula": "Ga150Mg30H18N120O84", "method": "Quenched from the melt with the learned potential PET-MAD, and partly relaxed in r²SCAN with the channel's inner planes held. The barriers use this stack's line-up, HSE06 edges for the channel, and dielectric-dependent PBE0 edges for the vibrating glass. The channel is two mirrored halves, whose backs are capped with hydrogen and face each other across a gap.", "check_against_measurements": {"summary": "Barriers for holes were compared with 18 photoemission values from three groups, mostly of simple oxides on GaN. A change of insulator within one group's values was 0.63 eV off, against 1.03 eV for predicting no change, but among the metal oxides alone it was hardly better than predicting no change. Barriers for electrons failed the same check (1.6 eV off, no better than no change), and oxynitrides, the interface's own dipole and the other properties are unchecked.", "properties": {"barrier for holes": {"bar": "missed, with an error in a change of 0.63 eV, where 0.5 was allowed and predicting no change gives 1.03", "least_change_taken_as_resolved": "0.65 eV"}}, "failed": {"barrier for electrons": "an error in a change of 1.63 eV, against a bar of 0.50 and 1.60 for predicting no change"}}, "caveats": ["The hybrid's gaps of these glasses can miss those of real films by about 2 eV either way. Silica's is 9.9 eV against a measured 8.9 (Afanas'ev and Stesmans, 2000), and MgO's barriers on GaN are 2.3 eV for holes and 0.1 for electrons, against a measured 1.2 and 2.8 (Supardan and colleagues, 2019)."], "caution": "Some of these results are doubtful; see the notes after them.", "against_photoemission": "This very pair wasn't compared. In the check's Ga₂O₃ on GaN, the insulator's conduction edge over the channel's valence edge is 0.38 eV below one group's measured value, and the barrier for holes is within 0.1 eV of one group's measured value. In the check's MgO on GaN, the insulator's conduction edge over the channel's valence edge is 2.91 eV below one group's measured value, and the barrier for holes is 1.12 eV above one group's measured value. This design may miss by another amount.", "quench_ps": 13.8, "barriers_ev": {"electrons": 0.042, "holes": 1.956}, "r2scan_gap_at_one_k_point_ev": 2.073, "largest_force_left_ev_angstrom": 0.105, "structure_from_learned_potential": {"lattice_angstrom": [[9.567, 5.524, 0.0], [-9.567, 5.524, 0.0], [0.0, 0.0, 48.544]], "sites_fractional": [["Ga", 0.9959, 0.4926, 0.5762], ["Ga", 0.1668, 0.8277, 0.5779], ["Ga", 0.9978, 0.9971, 0.5777], ["Ga", 0.1646, 0.33, 0.5785], ["Ga", 0.3331, 0.6636, 0.5757], ["Ga", 0.3262, 0.1619, 0.5782], ["Ga", 0.4987, 0.4976, 0.5786], ["Ga", 0.667, 0.8306, 0.5779], ["Ga", 0.5027, 0.0031, 0.5798], ["Ga", 0.6666, 0.3316, 0.5788], ["Ga", 0.8322, 0.6675, 0.5771], ["Ga", 0.8355, 0.1645, 0.5783], ["N", 0.1636, 0.661, 0.5638], ["N", 0.3328, 0.9973, 0.5658], ["N", 0.1633, 0.1638, 0.564], ["N", 0.3332, 0.4959, 0.5648], ["N", 0.501, 0.8347, 0.565], ["N", 0.4983, 0.3294, 0.5657], ["N", 0.6646, 0.6634, 0.5643], ["N", 0.8315, 0.9959, 0.5646], ["N", 0.6676, 0.1675, 0.565], ["N", 0.8308, 0.4988, 0.5651], ["N", 0.0007, 0.8306, 0.5646], ["N", 0.0004, 0.3308, 0.5638], ["Ga", 0.1661, 0.6661, 0.5241], ["Ga", 0.3338, 0.9998, 0.5252], ["Ga", 0.1663, 0.1665, 0.5245], ["Ga", 0.3332, 0.4987, 0.5246], ["Ga", 0.5008, 0.8345, 0.5248], ["Ga", 0.4999, 0.3328, 0.5252], ["Ga", 0.6661, 0.6663, 0.5244], ["Ga", 0.8332, 0.9997, 0.5247], ["Ga", 0.6668, 0.1667, 0.525], ["Ga", 0.8326, 0.4995, 0.5246], ["Ga", 0.0004, 0.8333, 0.5246], ["Ga", 0.0003, 0.3326, 0.5243], ["N", 0.0, 0.5, 0.5113], ["N", 0.1667, 0.8333, 0.5113], ["N", 0.0, 0.0, 0.5113], ["N", 0.1667, 0.3333, 0.5113], ["N", 0.3333, 0.6667, 0.5113], ["N", 0.3333, 0.1667, 0.5113], ["N", 0.5, 0.5, 0.5113], ["N", 0.6667, 0.8333, 0.5113], ["N", 0.5, 0.0, 0.5113], ["N", 0.6667, 0.3333, 0.5113], ["N", 0.8333, 0.6667, 0.5113], ["N", 0.8333, 0.1667, 0.5113], ["Ga", 0.0, 0.5, 0.471], ["Ga", 0.1667, 0.8333, 0.471], ["Ga", 0.0, 0.0, 0.471], ["Ga", 0.1667, 0.3333, 0.471], ["Ga", 0.3333, 0.6667, 0.471], ["Ga", 0.3333, 0.1667, 0.471], ["Ga", 0.5, 0.5, 0.471], ["Ga", 0.6667, 0.8333, 0.471], ["Ga", 0.5, 0.0, 0.471], ["Ga", 0.6667, 0.3333, 0.471], ["Ga", 0.8333, 0.6667, 0.471], ["Ga", 0.8333, 0.1667, 0.471], ["N", 0.1667, 0.6667, 0.4578], ["N", 0.3333, 1.0, 0.4578], ["N", 0.1667, 0.1667, 0.4578], ["N", 0.3333, 0.5, 0.4578], ["N", 0.5, 0.8333, 0.4578], ["N", 0.5, 0.3333, 0.4578], ["N", 0.6667, 0.6667, 0.4578], ["N", 0.8333, 1.0, 0.4578], ["N", 0.6667, 0.1667, 0.4578], ["N", 0.8333, 0.5, 0.4578], ["N", 0.0, 0.8333, 0.4578], ["N", 1.0, 0.3333, 0.4578], ["Ga", 0.1667, 0.6667, 0.4175], ["Ga", 0.3333, 1.0, 0.4175], ["Ga", 0.1667, 0.1667, 0.4175], ["Ga", 0.3333, 0.5, 0.4175], ["Ga", 0.5, 0.8333, 0.4175], ["Ga", 0.5, 0.3333, 0.4175], ["Ga", 0.6667, 0.6667, 0.4175], ["Ga", 0.8333, 1.0, 0.4175], ["Ga", 0.6667, 0.1667, 0.4175], ["Ga", 0.8333, 0.5, 0.4175], ["Ga", 0.0, 0.8333, 0.4175], ["Ga", 1.0, 0.3333, 0.4175], ["N", 0.0, 0.5, 0.4043], ["N", 0.1667, 0.8333, 0.4043], ["N", 0.0, 0.0, 0.4043], ["N", 0.1667, 0.3333, 0.4043], ["N", 0.3333, 0.6667, 0.4043], ["N", 0.3333, 0.1667, 0.4043], ["N", 0.5, 0.5, 0.4043], ["N", 0.6667, 0.8333, 0.4043], ["N", 0.5, 0.0, 0.4043], ["N", 0.6667, 0.3333, 0.4043], ["N", 0.8333, 0.6667, 0.4043], ["N", 0.8333, 0.1667, 0.4043], ["Ga", 0.0, 0.5, 0.364], ["Ga", 0.1667, 0.8333, 0.364], ["Ga", 0.0, 0.0, 0.364], ["Ga", 0.1667, 0.3333, 0.364], ["Ga", 0.3333, 0.6667, 0.364], ["Ga", 0.3333, 0.1667, 0.364], ["Ga", 0.5, 0.5, 0.364], ["Ga", 0.6667, 0.8333, 0.364], ["Ga", 0.5, 0.0, 0.364], ["Ga", 0.6667, 0.3333, 0.364], ["Ga", 0.8333, 0.6667, 0.364], ["Ga", 0.8333, 0.1667, 0.364], ["N", 0.1667, 0.6667, 0.3508], ["N", 0.3333, 1.0, 0.3508], ["N", 0.1667, 0.1667, 0.3508], ["N", 0.3333, 0.5, 0.3508], ["N", 0.5, 0.8333, 0.3508], ["N", 0.5, 0.3333, 0.3508], ["N", 0.6667, 0.6667, 0.3508], ["N", 0.8333, 1.0, 0.3508], ["N", 0.6667, 0.1667, 0.3508], ["N", 0.8333, 0.5, 0.3508], ["N", 0.0, 0.8333, 0.3508], ["N", 1.0, 0.3333, 0.3508], ["H", 0.3333, 1.0, 0.3298], ["H", 0.1667, 0.1667, 0.3298], ["H", 0.3333, 0.5, 0.3298], ["H", 0.5, 0.8333, 0.3298], ["H", 0.6667, 0.6667, 0.3298], ["H", 0.6667, 0.1667, 0.3298], ["H", 0.8333, 0.5, 0.3298], ["H", 0.0, 0.8333, 0.3298], ["H", 1.0, 0.3333, 0.3298], ["Ga", 0.0028, 0.5036, 0.0008], ["Ga", 0.1645, 0.8288, 0.0005], ["Ga", 0.0015, 0.9985, 0.999], ["Ga", 0.1712, 0.3362, 0.9996], ["Ga", 0.3348, 0.6614, 0.9994], ["Ga", 0.3362, 0.1669, 0.0069], ["Ga", 0.5045, 0.5055, 0.9987], ["Ga", 0.6692, 0.8355, 0.9998], ["Ga", 0.5024, 0.9989, 0.0005], ["Ga", 0.6709, 0.3344, 0.9988], ["Ga", 0.8357, 0.6652, 0.0003], ["Ga", 0.8356, 0.1704, 0.9997], ["N", 0.1706, 0.6666, 0.0141], ["N", 0.3323, 0.9978, 0.0137], ["N", 0.168, 0.1668, 0.0128], ["N", 0.3371, 0.4977, 0.0137], ["N", 0.5015, 0.8315, 0.0134], ["N", 0.5028, 0.3364, 0.0126], ["N", 0.6702, 0.6688, 0.013], ["N", 0.8368, 0.0036, 0.0125], ["N", 0.6686, 0.1672, 0.0132], ["N", 0.834, 0.4983, 0.0141], ["N", 0.0011, 0.8342, 0.0133], ["N", 0.0029, 0.3343, 0.013], ["Ga", 0.1675, 0.6662, 0.0536], ["Ga", 0.3331, 0.9978, 0.0543], ["Ga", 0.165, 0.1668, 0.0539], ["Ga", 0.3341, 0.5001, 0.0533], ["Ga", 0.5001, 0.8325, 0.0533], ["Ga", 0.5027, 0.3362, 0.0537], ["Ga", 0.6673, 0.6672, 0.0531], ["Ga", 0.8334, 0.0005, 0.053], ["Ga", 0.6674, 0.1671, 0.0532], ["Ga", 0.8336, 0.4998, 0.0536], ["Ga", 0.9999, 0.8333, 0.0533], ["Ga", 0.0001, 0.3335, 0.0532], ["N", 0.0, 0.5, 0.0667], ["N", 0.1667, 0.8333, 0.0667], ["N", 0.0, 0.0, 0.0667], ["N", 0.1667, 0.3333, 0.0667], ["N", 0.3333, 0.6667, 0.0667], ["N", 0.3333, 0.1667, 0.0667], ["N", 0.5, 0.5, 0.0667], ["N", 0.6667, 0.8333, 0.0667], ["N", 0.5, 0.0, 0.0667], ["N", 0.6667, 0.3333, 0.0667], ["N", 0.8333, 0.6667, 0.0667], ["N", 0.8333, 0.1667, 0.0667], ["Ga", 0.0, 0.5, 0.107], ["Ga", 0.1667, 0.8333, 0.107], ["Ga", 0.0, 0.0, 0.107], ["Ga", 0.1667, 0.3333, 0.107], ["Ga", 0.3333, 0.6667, 0.107], ["Ga", 0.3333, 0.1667, 0.107], ["Ga", 0.5, 0.5, 0.107], ["Ga", 0.6667, 0.8333, 0.107], ["Ga", 0.5, 0.0, 0.107], ["Ga", 0.6667, 0.3333, 0.107], ["Ga", 0.8333, 0.6667, 0.107], ["Ga", 0.8333, 0.1667, 0.107], ["N", 0.1667, 0.6667, 0.1202], ["N", 0.3333, 1.0, 0.1202], ["N", 0.1667, 0.1667, 0.1202], ["N", 0.3333, 0.5, 0.1202], ["N", 0.5, 0.8333, 0.1202], ["N", 0.5, 0.3333, 0.1202], ["N", 0.6667, 0.6667, 0.1202], ["N", 0.8333, 1.0, 0.1202], ["N", 0.6667, 0.1667, 0.1202], ["N", 0.8333, 0.5, 0.1202], ["N", 0.0, 0.8333, 0.1202], ["N", 1.0, 0.3333, 0.1202], ["Ga", 0.1667, 0.6667, 0.1605], ["Ga", 0.3333, 1.0, 0.1605], ["Ga", 0.1667, 0.1667, 0.1605], ["Ga", 0.3333, 0.5, 0.1605], ["Ga", 0.5, 0.8333, 0.1605], ["Ga", 0.5, 0.3333, 0.1605], ["Ga", 0.6667, 0.6667, 0.1605], ["Ga", 0.8333, 1.0, 0.1605], ["Ga", 0.6667, 0.1667, 0.1605], ["Ga", 0.8333, 0.5, 0.1605], ["Ga", 0.0, 0.8333, 0.1605], ["Ga", 1.0, 0.3333, 0.1605], ["N", 0.0, 0.5, 0.1737], ["N", 0.1667, 0.8333, 0.1737], ["N", 0.0, 0.0, 0.1737], ["N", 0.1667, 0.3333, 0.1737], ["N", 0.3333, 0.6667, 0.1737], ["N", 0.3333, 0.1667, 0.1737], ["N", 0.5, 0.5, 0.1737], ["N", 0.6667, 0.8333, 0.1737], ["N", 0.5, 0.0, 0.1737], ["N", 0.6667, 0.3333, 0.1737], ["N", 0.8333, 0.6667, 0.1737], ["N", 0.8333, 0.1667, 0.1737], ["Ga", 0.0, 0.5, 0.214], ["Ga", 0.1667, 0.8333, 0.214], ["Ga", 0.0, 0.0, 0.214], ["Ga", 0.1667, 0.3333, 0.214], ["Ga", 0.3333, 0.6667, 0.214], ["Ga", 0.3333, 0.1667, 0.214], ["Ga", 0.5, 0.5, 0.214], ["Ga", 0.6667, 0.8333, 0.214], ["Ga", 0.5, 0.0, 0.214], ["Ga", 0.6667, 0.3333, 0.214], ["Ga", 0.8333, 0.6667, 0.214], ["Ga", 0.8333, 0.1667, 0.214], ["N", 0.1667, 0.6667, 0.2272], ["N", 0.3333, 1.0, 0.2272], ["N", 0.1667, 0.1667, 0.2272], ["N", 0.3333, 0.5, 0.2272], ["N", 0.5, 0.8333, 0.2272], ["N", 0.5, 0.3333, 0.2272], ["N", 0.6667, 0.6667, 0.2272], ["N", 0.8333, 1.0, 0.2272], ["N", 0.6667, 0.1667, 0.2272], ["N", 0.8333, 0.5, 0.2272], ["N", 0.0, 0.8333, 0.2272], ["N", 1.0, 0.3333, 0.2272], ["H", 0.3333, 1.0, 0.2482], ["H", 0.1667, 0.1667, 0.2482], ["H", 0.3333, 0.5, 0.2482], ["H", 0.5, 0.8333, 0.2482], ["H", 0.6667, 0.6667, 0.2482], ["H", 0.6667, 0.1667, 0.2482], ["H", 0.8333, 0.5, 0.2482], ["H", 0.0, 0.8333, 0.2482], ["H", 1.0, 0.3333, 0.2482], ["Ga", 0.5789, 0.4138, 0.8347], ["O", 0.4742, 0.748, 0.6639], ["O", 0.2403, 0.1482, 0.7149], ["O", 0.0307, 0.8221, 0.9162], ["O", 0.3267, 0.6708, 0.6135], ["Mg", 0.1648, 0.2837, 0.7741], ["O", 0.6606, 0.9843, 0.703], ["O", 0.9405, 0.128, 0.7093], ["O", 0.8318, 0.8898, 0.8169], ["O", 0.8226, 0.2642, 0.6653], ["Mg", 0.7155, 0.4855, 0.9381], ["Ga", 0.8258, 0.508, 0.8021], ["Ga", 0.7865, 0.1732, 0.6979], ["O", 0.469, 0.8477, 0.8621], ["O", 0.1467, 0.5466, 0.6607], ["O", 0.9903, 0.488, 0.6153], ["O", 0.3484, 0.9669, 0.6945], ["O", 0.4972, 0.6908, 0.9132], ["Ga", 0.7453, 0.4213, 0.7302], ["O", 0.9351, 0.7869, 0.8547], ["Ga", 0.6531, 0.1634, 0.8848], ["O", 0.0464, 0.3658, 0.9121], ["O", 0.943, 0.0379, 0.9096], ["O", 0.6429, 0.0296, 0.91], ["Mg", 0.3078, 0.5979, 0.7414], ["O", 0.1504, 0.3127, 0.6159], ["O", 0.9505, 0.448, 0.8141], ["Ga", 0.0654, 0.999, 0.9277], ["O", 0.6474, 0.8022, 0.6159], ["O", 0.3151, 0.2263, 0.7736], ["Ga", 0.3176, 0.6045, 0.6792], ["Mg", 0.0277, 0.8401, 0.6347], ["O", 0.4025, 0.8306, 0.7501], ["Mg", 0.8406, 0.5136, 0.6328], ["Mg", 0.3737, 0.8458, 0.7889], ["O", 0.6587, 0.3242, 0.9618], ["Mg", 0.0013, 0.0009, 0.8447], ["O", 0.9783, 0.2386, 0.7625], ["O", 0.9782, 0.7162, 0.7985], ["Mg", 0.9441, 0.4357, 0.8931], ["O", 0.5214, 0.8123, 0.8059], ["Ga", 0.6206, 0.6927, 0.9408], ["O", 0.6801, 0.5153, 0.8647], ["O", 0.4306, 0.0291, 0.8082], ["O", 0.0054, 0.5061, 0.9626], ["Mg", 0.9432, 0.2653, 0.8293], ["Ga", 0.4933, 0.847, 0.9004], ["Mg", 0.5841, 0.8779, 0.7375], ["Ga", 0.5005, 0.4389, 0.6874], ["O", 0.0647, 0.1928, 0.6639], ["O", 0.1266, 0.3507, 0.8077], ["O", 0.7918, 0.8436, 0.6707], ["Ga", 0.4115, 0.2492, 0.9097], ["O", 0.2661, 0.3932, 0.739], ["Ga", 0.1485, 0.1548, 0.6313], ["O", 0.1594, 0.5784, 0.7699], ["O", 0.1583, 0.8458, 0.7435], ["Ga", 0.4685, 0.712, 0.8393], ["O", 0.5182, 0.4969, 0.6168], ["Mg", 0.8666, 0.6858, 0.8921], ["Ga", 0.7579, 0.7074, 0.8377], ["O", 0.1528, 0.7938, 0.6158], ["Ga", 0.3747, 0.3047, 0.7406], ["O", 0.0007, 0.0124, 0.9616], ["Mg", 0.2393, 0.3491, 0.8386], ["Mg", 0.9727, 0.3962, 0.7737], ["O", 0.6135, 0.7071, 0.856], ["Ga", 0.899, 0.074, 0.7463], ["Mg", 0.969, 0.8894, 0.7903], ["O", 0.3064, 0.5513, 0.8404], ["O", 0.6593, 0.5761, 0.6686], ["O", 0.2205, 0.9128, 0.8605], ["O", 0.9593, 0.6722, 0.6611], ["Ga", 0.6229, 0.8141, 0.6876], ["O", 0.3401, 0.6546, 0.9623], ["Mg", 0.5558, 0.5704, 0.8876], ["Ga", 0.9672, 0.0118, 0.6796], ["Mg", 0.4901, 0.3171, 0.6306], ["O", 0.3366, 0.4484, 0.6847], ["O", 0.1383, 0.0106, 0.6613], ["Mg", 0.6912, 0.1751, 0.6327], ["Mg", 0.4946, 0.8297, 0.6281], ["O", 0.7343, 0.9485, 0.7632], ["Ga", 0.0005, 0.6741, 0.9443], ["O", 0.1711, 0.3496, 0.9618], ["O", 0.691, 0.8494, 0.9615], ["Mg", 0.0379, 0.5929, 0.6879], ["O", 0.5355, 0.1147, 0.8555], ["Ga", 0.7092, 0.9391, 0.801], ["O", 0.2551, 0.085, 0.9168], ["Ga", 0.6624, 0.6593, 0.6315], ["Mg", 0.2194, 0.9054, 0.8998], ["Mg", 0.0465, 0.6701, 0.7636], ["O", 0.6577, 0.3299, 0.8126], ["O", 0.7546, 0.113, 0.8151], ["O", 0.015, 0.0048, 0.7581], ["O", 0.0476, 0.1909, 0.8534], ["Mg", 0.9932, 0.3052, 0.6389], ["O", 0.0112, 0.9893, 0.6151], ["Mg", 0.3356, 0.8187, 0.9503], ["Ga", 0.3043, 0.0919, 0.6814], ["O", 0.4011, 0.4032, 0.907], ["Ga", 0.2987, 0.8432, 0.7217], ["O", 0.2376, 0.7651, 0.82], ["O", 0.1269, 0.9909, 0.816], ["O", 0.2264, 0.6545, 0.7088], ["O", 0.3155, 0.1749, 0.616], ["Ga", 0.1603, 0.6373, 0.6271], ["O", 0.5754, 0.2433, 0.9096], ["O", 0.7051, 0.6355, 0.9159], ["O", 0.4885, 0.9944, 0.9637], ["O", 0.8367, 0.2635, 0.8728], ["O", 0.1608, 0.8076, 0.9629], ["O", 0.8693, 0.5771, 0.7104], ["O", 0.5514, 0.3981, 0.7234], ["Ga", 0.3781, 0.9293, 0.8449], ["O", 0.9704, 0.8791, 0.7051], ["O", 0.5227, 0.702, 0.7174], ["O", 0.5253, 0.0106, 0.6176], ["Mg", 0.3386, 0.4974, 0.9397], ["O", 0.3313, 0.8329, 0.9117], ["O", 0.3905, 0.3028, 0.8339], ["O", 0.6717, 0.3376, 0.6184], ["O", 0.8261, 0.6717, 0.6162], ["Ga", 0.8465, 0.7016, 0.6863], ["Ga", 0.615, 0.1534, 0.8201], ["O", 0.6986, 0.5724, 0.8106], ["O", 0.8445, 0.1882, 0.9601], ["O", 0.7576, 0.2664, 0.7258], ["Ga", 0.1078, 0.9705, 0.731], ["Mg", 0.3239, 0.1409, 0.8076], ["O", 0.5147, 0.5249, 0.9607], ["Mg", 0.9733, 0.1982, 0.8889], ["Mg", 0.1628, 0.2844, 0.7014], ["O", 0.8419, 0.646, 0.9632], ["Ga", 0.0995, 0.8158, 0.83], ["Mg", 0.625, 0.1519, 0.9434], ["O", 0.8519, 0.4865, 0.7638], ["O", 0.8433, 0.1731, 0.6149], ["Mg", 0.1702, 0.5518, 0.8125], ["Ga", 0.0156, 0.3545, 0.9489], ["O", 0.8996, 0.5503, 0.914], ["Mg", 0.8344, 0.0182, 0.9431], ["O", 0.444, 0.2674, 0.6698]]}, "structure_after_r2scan": {"lattice_angstrom": [[9.567, 5.524, 0.0], [-9.567, 5.524, 0.0], [0.0, 0.0, 48.544]], "sites_fractional": [["Ga", 0.9972, 0.4937, 0.577], ["Ga", 0.1661, 0.8277, 0.5783], ["Ga", 0.9982, 0.9977, 0.5776], ["Ga", 0.1645, 0.3302, 0.5782], ["Ga", 0.3319, 0.6634, 0.5755], ["Ga", 0.3259, 0.1625, 0.5782], ["Ga", 0.4984, 0.4977, 0.5782], ["Ga", 0.6671, 0.8307, 0.5776], ["Ga", 0.5025, 0.0042, 0.5792], ["Ga", 0.6664, 0.3326, 0.5788], ["Ga", 0.8322, 0.6677, 0.5772], ["Ga", 0.8348, 0.1645, 0.578], ["N", 0.163, 0.6617, 0.5639], ["N", 0.3318, 0.9974, 0.5659], ["N", 0.1634, 0.1642, 0.5639], ["N", 0.333, 0.4963, 0.5647], ["N", 0.5009, 0.8348, 0.565], ["N", 0.4981, 0.3297, 0.5656], ["N", 0.6648, 0.6637, 0.5643], ["N", 0.8316, 0.9963, 0.5646], ["N", 0.6676, 0.1687, 0.5648], ["N", 0.8319, 0.4994, 0.5654], ["N", 0.0007, 0.831, 0.5648], ["N", 0.0002, 0.3318, 0.5639], ["Ga", 0.1658, 0.6662, 0.5241], ["Ga", 0.3334, 0.9998, 0.5252], ["Ga", 0.1663, 0.1666, 0.5244], ["Ga", 0.3331, 0.4987, 0.5245], ["Ga", 0.5008, 0.8346, 0.5247], ["Ga", 0.4999, 0.3327, 0.5251], ["Ga", 0.6662, 0.6664, 0.5244], ["Ga", 0.8333, 0.9997, 0.5246], ["Ga", 0.6668, 0.167, 0.5249], ["Ga", 0.8329, 0.4997, 0.5247], ["Ga", 0.0004, 0.8334, 0.5246], ["Ga", 0.0003, 0.333, 0.5243], ["N", 0.0, 0.5, 0.5113], ["N", 0.1667, 0.8333, 0.5113], ["N", 0.0, 0.0, 0.5113], ["N", 0.1667, 0.3333, 0.5113], ["N", 0.3333, 0.6667, 0.5113], ["N", 0.3333, 0.1667, 0.5113], ["N", 0.5, 0.5, 0.5113], ["N", 0.6667, 0.8333, 0.5113], ["N", 0.5, 0.0, 0.5113], ["N", 0.6667, 0.3333, 0.5113], ["N", 0.8333, 0.6667, 0.5113], ["N", 0.8333, 0.1667, 0.5113], ["Ga", 0.0, 0.5, 0.471], ["Ga", 0.1667, 0.8333, 0.471], ["Ga", 0.0, 0.0, 0.471], ["Ga", 0.1667, 0.3333, 0.471], ["Ga", 0.3333, 0.6667, 0.471], ["Ga", 0.3333, 0.1667, 0.471], ["Ga", 0.5, 0.5, 0.471], ["Ga", 0.6667, 0.8333, 0.471], ["Ga", 0.5, 0.0, 0.471], ["Ga", 0.6667, 0.3333, 0.471], ["Ga", 0.8333, 0.6667, 0.471], ["Ga", 0.8333, 0.1667, 0.471], ["N", 0.1667, 0.6667, 0.4578], ["N", 0.3333, 1.0, 0.4578], ["N", 0.1667, 0.1667, 0.4578], ["N", 0.3333, 0.5, 0.4578], ["N", 0.5, 0.8333, 0.4578], ["N", 0.5, 0.3333, 0.4578], ["N", 0.6667, 0.6667, 0.4578], ["N", 0.8333, 1.0, 0.4578], ["N", 0.6667, 0.1667, 0.4578], ["N", 0.8333, 0.5, 0.4578], ["N", 0.0, 0.8333, 0.4578], ["N", 1.0, 0.3333, 0.4578], ["Ga", 0.1667, 0.6667, 0.4175], ["Ga", 0.3333, 1.0, 0.4175], ["Ga", 0.1667, 0.1667, 0.4175], ["Ga", 0.3333, 0.5, 0.4175], ["Ga", 0.5, 0.8333, 0.4175], ["Ga", 0.5, 0.3333, 0.4175], ["Ga", 0.6667, 0.6667, 0.4175], ["Ga", 0.8333, 1.0, 0.4175], ["Ga", 0.6667, 0.1667, 0.4175], ["Ga", 0.8333, 0.5, 0.4175], ["Ga", 0.0, 0.8333, 0.4175], ["Ga", 1.0, 0.3333, 0.4175], ["N", 0.0, 0.5, 0.4043], ["N", 0.1667, 0.8333, 0.4043], ["N", 0.0, 0.0, 0.4043], ["N", 0.1667, 0.3333, 0.4043], ["N", 0.3333, 0.6667, 0.4043], ["N", 0.3333, 0.1667, 0.4043], ["N", 0.5, 0.5, 0.4043], ["N", 0.6667, 0.8333, 0.4043], ["N", 0.5, 0.0, 0.4043], ["N", 0.6667, 0.3333, 0.4043], ["N", 0.8333, 0.6667, 0.4043], ["N", 0.8333, 0.1667, 0.4043], ["Ga", 0.0, 0.5, 0.364], ["Ga", 0.1667, 0.8333, 0.364], ["Ga", 0.0, 0.0, 0.364], ["Ga", 0.1667, 0.3333, 0.364], ["Ga", 0.3333, 0.6667, 0.364], ["Ga", 0.3333, 0.1667, 0.364], ["Ga", 0.5, 0.5, 0.364], ["Ga", 0.6667, 0.8333, 0.364], ["Ga", 0.5, 0.0, 0.364], ["Ga", 0.6667, 0.3333, 0.364], ["Ga", 0.8333, 0.6667, 0.364], ["Ga", 0.8333, 0.1667, 0.364], ["N", 0.1667, 0.6667, 0.3508], ["N", 0.3333, 1.0, 0.3508], ["N", 0.1667, 0.1667, 0.3508], ["N", 0.3333, 0.5, 0.3508], ["N", 0.5, 0.8333, 0.3508], ["N", 0.5, 0.3333, 0.3508], ["N", 0.6667, 0.6667, 0.3508], ["N", 0.8333, 1.0, 0.3508], ["N", 0.6667, 0.1667, 0.3508], ["N", 0.8333, 0.5, 0.3508], ["N", 0.0, 0.8333, 0.3508], ["N", 1.0, 0.3333, 0.3508], ["H", 0.3333, 1.0, 0.3298], ["H", 0.1667, 0.1667, 0.3298], ["H", 0.3333, 0.5, 0.3298], ["H", 0.5, 0.8333, 0.3298], ["H", 0.6667, 0.6667, 0.3298], ["H", 0.6667, 0.1667, 0.3298], ["H", 0.8333, 0.5, 0.3298], ["H", 0.0, 0.8333, 0.3298], ["H", 1.0, 0.3333, 0.3298], ["Ga", 0.0018, 0.5064, 0.0006], ["Ga", 0.1632, 0.8309, 0.0005], ["Ga", 0.0005, 0.0008, 0.9991], ["Ga", 0.1692, 0.338, 0.9994], ["Ga", 0.3338, 0.6639, 0.9994], ["Ga", 0.3357, 0.1689, 0.0066], ["Ga", 0.5029, 0.5075, 0.9986], ["Ga", 0.6681, 0.8375, 1.0], ["Ga", 0.5014, 0.001, 0.0004], ["Ga", 0.6698, 0.3367, 0.9987], ["Ga", 0.8341, 0.6672, 0.0004], ["Ga", 0.834, 0.1725, 0.9998], ["N", 0.1696, 0.6686, 0.014], ["N", 0.3314, 0.9996, 0.0136], ["N", 0.1674, 0.1693, 0.0127], ["N", 0.3356, 0.4994, 0.0134], ["N", 0.5007, 0.8336, 0.0134], ["N", 0.5021, 0.3388, 0.0125], ["N", 0.6687, 0.6705, 0.013], ["N", 0.8358, 0.0055, 0.0126], ["N", 0.6674, 0.1694, 0.0132], ["N", 0.8333, 0.5006, 0.014], ["N", 0.0001, 0.8362, 0.0133], ["N", 0.0018, 0.3368, 0.0129], ["Ga", 0.1673, 0.6665, 0.0536], ["Ga", 0.333, 0.998, 0.0542], ["Ga", 0.1649, 0.1671, 0.0538], ["Ga", 0.3339, 0.5003, 0.0532], ["Ga", 0.4999, 0.8327, 0.0532], ["Ga", 0.5026, 0.3365, 0.0536], ["Ga", 0.667, 0.6674, 0.0531], ["Ga", 0.8332, 0.0007, 0.053], ["Ga", 0.6672, 0.1673, 0.0532], ["Ga", 0.8335, 0.5, 0.0535], ["Ga", 0.9998, 0.8335, 0.0533], ["Ga", 0.0, 0.334, 0.0532], ["N", 0.0, 0.5, 0.0667], ["N", 0.1667, 0.8333, 0.0667], ["N", 0.0, 0.0, 0.0667], ["N", 0.1667, 0.3333, 0.0667], ["N", 0.3333, 0.6667, 0.0667], ["N", 0.3333, 0.1667, 0.0667], ["N", 0.5, 0.5, 0.0667], ["N", 0.6667, 0.8333, 0.0667], ["N", 0.5, 0.0, 0.0667], ["N", 0.6667, 0.3333, 0.0667], ["N", 0.8333, 0.6667, 0.0667], ["N", 0.8333, 0.1667, 0.0667], ["Ga", 0.0, 0.5, 0.107], ["Ga", 0.1667, 0.8333, 0.107], ["Ga", 0.0, 0.0, 0.107], ["Ga", 0.1667, 0.3333, 0.107], ["Ga", 0.3333, 0.6667, 0.107], ["Ga", 0.3333, 0.1667, 0.107], ["Ga", 0.5, 0.5, 0.107], ["Ga", 0.6667, 0.8333, 0.107], ["Ga", 0.5, 0.0, 0.107], ["Ga", 0.6667, 0.3333, 0.107], ["Ga", 0.8333, 0.6667, 0.107], ["Ga", 0.8333, 0.1667, 0.107], ["N", 0.1667, 0.6667, 0.1202], ["N", 0.3333, 1.0, 0.1202], ["N", 0.1667, 0.1667, 0.1202], ["N", 0.3333, 0.5, 0.1202], ["N", 0.5, 0.8333, 0.1202], ["N", 0.5, 0.3333, 0.1202], ["N", 0.6667, 0.6667, 0.1202], ["N", 0.8333, 1.0, 0.1202], ["N", 0.6667, 0.1667, 0.1202], ["N", 0.8333, 0.5, 0.1202], ["N", 0.0, 0.8333, 0.1202], ["N", 1.0, 0.3333, 0.1202], ["Ga", 0.1667, 0.6667, 0.1605], ["Ga", 0.3333, 1.0, 0.1605], ["Ga", 0.1667, 0.1667, 0.1605], ["Ga", 0.3333, 0.5, 0.1605], ["Ga", 0.5, 0.8333, 0.1605], ["Ga", 0.5, 0.3333, 0.1605], ["Ga", 0.6667, 0.6667, 0.1605], ["Ga", 0.8333, 1.0, 0.1605], ["Ga", 0.6667, 0.1667, 0.1605], ["Ga", 0.8333, 0.5, 0.1605], ["Ga", 0.0, 0.8333, 0.1605], ["Ga", 1.0, 0.3333, 0.1605], ["N", 0.0, 0.5, 0.1737], ["N", 0.1667, 0.8333, 0.1737], ["N", 0.0, 0.0, 0.1737], ["N", 0.1667, 0.3333, 0.1737], ["N", 0.3333, 0.6667, 0.1737], ["N", 0.3333, 0.1667, 0.1737], ["N", 0.5, 0.5, 0.1737], ["N", 0.6667, 0.8333, 0.1737], ["N", 0.5, 0.0, 0.1737], ["N", 0.6667, 0.3333, 0.1737], ["N", 0.8333, 0.6667, 0.1737], ["N", 0.8333, 0.1667, 0.1737], ["Ga", 0.0, 0.5, 0.214], ["Ga", 0.1667, 0.8333, 0.214], ["Ga", 0.0, 0.0, 0.214], ["Ga", 0.1667, 0.3333, 0.214], ["Ga", 0.3333, 0.6667, 0.214], ["Ga", 0.3333, 0.1667, 0.214], ["Ga", 0.5, 0.5, 0.214], ["Ga", 0.6667, 0.8333, 0.214], ["Ga", 0.5, 0.0, 0.214], ["Ga", 0.6667, 0.3333, 0.214], ["Ga", 0.8333, 0.6667, 0.214], ["Ga", 0.8333, 0.1667, 0.214], ["N", 0.1667, 0.6667, 0.2272], ["N", 0.3333, 1.0, 0.2272], ["N", 0.1667, 0.1667, 0.2272], ["N", 0.3333, 0.5, 0.2272], ["N", 0.5, 0.8333, 0.2272], ["N", 0.5, 0.3333, 0.2272], ["N", 0.6667, 0.6667, 0.2272], ["N", 0.8333, 1.0, 0.2272], ["N", 0.6667, 0.1667, 0.2272], ["N", 0.8333, 0.5, 0.2272], ["N", 0.0, 0.8333, 0.2272], ["N", 1.0, 0.3333, 0.2272], ["H", 0.3333, 1.0, 0.2482], ["H", 0.1667, 0.1667, 0.2482], ["H", 0.3333, 0.5, 0.2482], ["H", 0.5, 0.8333, 0.2482], ["H", 0.6667, 0.6667, 0.2482], ["H", 0.6667, 0.1667, 0.2482], ["H", 0.8333, 0.5, 0.2482], ["H", 0.0, 0.8333, 0.2482], ["H", 1.0, 0.3333, 0.2482], ["Ga", 0.5614, 0.4244, 0.8339], ["O", 0.4714, 0.7671, 0.6634], ["O", 0.2342, 0.1671, 0.7155], ["O", 0.0256, 0.8298, 0.9165], ["O", 0.3256, 0.6713, 0.613], ["Mg", 0.1442, 0.2894, 0.7737], ["O", 0.6582, 0.0002, 0.7032], ["O", 0.9352, 0.1429, 0.7088], ["O", 0.8177, 0.9022, 0.8171], ["O", 0.8227, 0.2764, 0.6643], ["Mg", 0.7077, 0.4926, 0.9385], ["Ga", 0.8108, 0.5211, 0.8029], ["Ga", 0.7817, 0.1894, 0.6974], ["O", 0.4547, 0.8577, 0.8619], ["O", 0.158, 0.573, 0.6635], ["O", 0.9948, 0.4908, 0.6164], ["O", 0.3417, 0.982, 0.6973], ["O", 0.4917, 0.7021, 0.913], ["Ga", 0.7365, 0.4359, 0.7311], ["O", 0.9214, 0.7973, 0.855], ["Ga", 0.6409, 0.1731, 0.8842], ["O", 0.0314, 0.3676, 0.912], ["O", 0.9335, 0.0409, 0.9096], ["O", 0.6359, 0.0409, 0.909], ["Mg", 0.2826, 0.6071, 0.7448], ["O", 0.148, 0.3125, 0.6155], ["O", 0.9338, 0.4643, 0.8172], ["Ga", 0.059, 0.0059, 0.9277], ["O", 0.6472, 0.8026, 0.6157], ["O", 0.3019, 0.2414, 0.7739], ["Ga", 0.3295, 0.6301, 0.6842], ["Mg", 0.0289, 0.8456, 0.6353], ["O", 0.3936, 0.8414, 0.7516], ["Mg", 0.8426, 0.5155, 0.6335], ["Mg", 0.3562, 0.8544, 0.7897], ["O", 0.6555, 0.3288, 0.9617], ["Mg", 0.9872, 0.0115, 0.8449], ["O", 0.9652, 0.2603, 0.7595], ["O", 0.9623, 0.7298, 0.7987], ["Mg", 0.9304, 0.4396, 0.8933], ["O", 0.5077, 0.8229, 0.8059], ["Ga", 0.6114, 0.6986, 0.9407], ["O", 0.6651, 0.5249, 0.8639], ["O", 0.4144, 0.0396, 0.8082], ["O", 0.0015, 0.5105, 0.9624], ["Mg", 0.9205, 0.2754, 0.8317], ["Ga", 0.4873, 0.8575, 0.8998], ["Mg", 0.5717, 0.889, 0.7369], ["Ga", 0.4954, 0.4511, 0.6876], ["O", 0.0627, 0.2016, 0.6637], ["O", 0.0984, 0.3593, 0.8072], ["O", 0.7911, 0.8582, 0.6717], ["Ga", 0.4038, 0.2596, 0.9093], ["O", 0.255, 0.4112, 0.74], ["Ga", 0.1484, 0.1576, 0.6316], ["O", 0.1448, 0.5967, 0.7727], ["O", 0.1499, 0.8647, 0.7463], ["Ga", 0.456, 0.723, 0.8392], ["O", 0.5176, 0.4974, 0.6164], ["Mg", 0.8605, 0.6972, 0.8927], ["Ga", 0.744, 0.7181, 0.8379], ["O", 0.1499, 0.7936, 0.6162], ["Ga", 0.3661, 0.326, 0.7414], ["O", 0.9964, 0.0176, 0.9619], ["Mg", 0.2198, 0.3582, 0.8375], ["Mg", 0.9649, 0.4074, 0.7779], ["O", 0.601, 0.7204, 0.8564], ["Ga", 0.8864, 0.0901, 0.7458], ["Mg", 0.9562, 0.9048, 0.7903], ["O", 0.2937, 0.5614, 0.8395], ["O", 0.6554, 0.5878, 0.6691], ["O", 0.2074, 0.9274, 0.8611], ["O", 0.9536, 0.6818, 0.6623], ["Ga", 0.6219, 0.8349, 0.6862], ["O", 0.3382, 0.6589, 0.9622], ["Mg", 0.5468, 0.5808, 0.8876], ["Ga", 0.9647, 0.0247, 0.6805], ["Mg", 0.4888, 0.3199, 0.631], ["O", 0.3333, 0.4618, 0.6855], ["O", 0.1382, 0.0205, 0.6617], ["Mg", 0.6891, 0.1782, 0.6322], ["Mg", 0.4934, 0.8314, 0.6267], ["O", 0.7236, 0.9591, 0.7628], ["Ga", 0.9955, 0.6795, 0.9443], ["O", 0.1658, 0.3531, 0.9615], ["O", 0.6864, 0.8538, 0.9618], ["Mg", 0.0387, 0.6114, 0.6891], ["O", 0.5225, 0.1262, 0.8553], ["Ga", 0.6952, 0.9507, 0.8008], ["O", 0.2486, 0.0959, 0.917], ["Ga", 0.6609, 0.6589, 0.6311], ["Mg", 0.2141, 0.9161, 0.9002], ["Mg", 0.0273, 0.6806, 0.7638], ["O", 0.6402, 0.3405, 0.8121], ["O", 0.7395, 0.1264, 0.8141], ["O", 0.009, 0.0302, 0.7591], ["O", 0.0323, 0.2009, 0.8535], ["Mg", 0.9905, 0.3062, 0.6379], ["O", 0.0124, 0.9918, 0.615], ["Mg", 0.3324, 0.8224, 0.9502], ["Ga", 0.2998, 0.1064, 0.6831], ["O", 0.392, 0.4128, 0.9071], ["Ga", 0.2869, 0.8572, 0.7243], ["O", 0.2226, 0.7776, 0.8215], ["O", 0.1129, 0.0039, 0.8162], ["O", 0.214, 0.6686, 0.712], ["O", 0.3156, 0.178, 0.6159], ["Ga", 0.165, 0.6423, 0.6286], ["O", 0.567, 0.2533, 0.9094], ["O", 0.6967, 0.642, 0.9158], ["O", 0.4862, 0.998, 0.9636], ["O", 0.8247, 0.2711, 0.8719], ["O", 0.1572, 0.8103, 0.9629], ["O", 0.8655, 0.5961, 0.7125], ["O", 0.5436, 0.4163, 0.7243], ["Ga", 0.3634, 0.941, 0.8453], ["O", 0.9708, 0.8954, 0.7061], ["O", 0.502, 0.7164, 0.7143], ["O", 0.5255, 0.013, 0.6168], ["Mg", 0.3326, 0.5004, 0.9399], ["O", 0.3264, 0.8438, 0.9118], ["O", 0.3729, 0.3143, 0.8336], ["O", 0.671, 0.3409, 0.6184], ["O", 0.8249, 0.671, 0.6162], ["Ga", 0.8432, 0.7155, 0.6872], ["Ga", 0.5984, 0.1644, 0.8196], ["O", 0.6819, 0.5851, 0.8104], ["O", 0.8406, 0.1913, 0.9604], ["O", 0.7388, 0.279, 0.7235], ["Ga", 0.1038, 0.9918, 0.7326], ["Mg", 0.3091, 0.152, 0.8075], ["O", 0.5114, 0.5285, 0.9604], ["Mg", 0.9572, 0.2, 0.8893], ["Mg", 0.1562, 0.3004, 0.701], ["O", 0.8376, 0.6518, 0.9632], ["Ga", 0.0848, 0.8292, 0.8304], ["Mg", 0.6181, 0.1564, 0.9429], ["O", 0.8387, 0.4937, 0.7651], ["O", 0.8399, 0.174, 0.6146], ["Mg", 0.1528, 0.5675, 0.8146], ["Ga", 0.0091, 0.3576, 0.949], ["O", 0.8923, 0.5586, 0.914], ["Mg", 0.831, 0.022, 0.9439], ["O", 0.4398, 0.279, 0.6703]]}, "definitions": "The barrier for holes is the channel's valence edge less the insulator's, and that for electrons is the insulator's conduction edge less the channel's. By our own rule, the glass's valence edge passes over one filled level for every 20 anions, which in oxides usually puts it 0.2 to 0.7 eV under the highest, and with nitrogen can put it further. Its conduction edge passes over up to as many empty levels that are spread over fewer than ten atoms.", "notes_on_the_results": {"known_limit": "Against 12 measured cases on GaN and SiC, ten of this method's conduction edges were within about 0.8 eV, as often high as low. MgO's was about 3 eV too low, and that of an oxide of Al and Ti 1.5 eV too high. So a change in the barrier for electrons between insulators was no better than predicting none. "}, "run_times": ["r²SCAN and HSE06 on the channel's crystal (4 atoms): 11 s on 16 vCPUs (Intel Xeon).", "melt, quench and vibrations of the glass with PET-MAD, 6 runs (126 atoms): 2,463 to 2,593 s each on 4 vCPUs (AMD EPYC).", "r²SCAN relaxation of the glass in the DFT code, 6 runs (126 atoms): 100 to 519 s each on 16 vCPUs (AMD EPYC).", "levels of the glass in the DFT code, once with HSE06 and twice with dielectric-dependent PBE0, 6 runs (126 atoms): 366 to 614 s each on 16 vCPUs (AMD EPYC, Intel Xeon).", "melt and quench of the insulator on the channel with PET-MAD, 10 runs (312 atoms): 720 to 2,148 s each on 16 vCPUs (AMD EPYC, Intel Xeon).", "r²SCAN relaxation of the stack in the DFT code, 10 runs (402 atoms): 338 to 691 s each on 16 vCPUs (AMD EPYC, Intel Xeon)."]}